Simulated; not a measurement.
{"formula": "BaAg2GeTe3Se", "space_group": "P1", "property": "lattice thermal conductivity", "of": {"temperature_K": 600}, "method": {"name": "the phonons' Boltzmann equation with three-phonon, four-phonon and isotope scattering but none by electrons, and wave-like tunnelling between branches, on forces from r²SCAN+rVV10", "program": "The DFT code, phono3py 4.13 and FourPhonon 1.3, with our own scripts for the force constants", "known_error": "In our tests near 300 K, some in PBEsol, crystals that were too anharmonic for this method or had imaginary modes came out at 0.3 to 4 times the measured value."}, "notes": ["Te and Se are ordered here on sites with like surroundings, over which a real sample may mix them at random. The conductivity is the ordered model's. Scattering by disorder is left out, so the disordered alloy's may be several times lower, above all where it mixes unlike masses.", "Wavevectors q are in the reciprocal axes of the conventional cell.", "The values leave out spin–orbit coupling.", "The remaining notes are on the crystal's structure and ground state.", "The ground state's two gaps alone don't show whether spin–orbit coupling has inverted the bands.", "r²SCAN+rVV10 puts Cu's and Ag's filled d levels too high, so such a compound's gap is typically 0.6 to 1.1 eV too narrow, and can close."], "caution": "Some of these results are doubtful; see the notes after them.", "structure": {"cell": {"a": 6.825, "b": 6.756, "c": 6.933, "alpha": 111.45, "beta": 115.03, "gamma": 101.36}, "sites": [["Ag", "1a", 0, 0, 0], ["Ag", "1a", 0.3755, 0.3842, 0.0703], ["Ba", "1a", 0.1557, 0.6787, 0.5018], ["Ge", "1a", 0.675, 0.1543, 0.5048], ["Te", "1a", 0.0327, 0.5321, 0.8976], ["Te", "1a", 0.3056, 0.2029, 0.4971], ["Te", "1a", 0.6387, 0.13, 0.1082], ["Se", "1a", 0.7021, 0.8171, 0.5259]], "relaxed_in": "r²SCAN+rVV10", "starting_structure": "a calculated one from the Open Quantum Materials Database"}, "values": {"conductivity_W_per_m_K": null}, "ground_state": {"method": "r²SCAN+rVV10", "program": "dft", "energy_above_hull_meV_per_atom": 30, "magnetic_order": "none"}, "notes_on_the_results": {"notes": ["The conductivity isn't settled, since in displacements as large as thermal motion's at 600 K the cubic forces are 31.7% of the harmonic ones, and we trust force constants of the lattice at rest only up to 30%. The fitted force constants give no imaginary phonon.", "Its phonons' widths are on average 56.3% of their frequencies, counting none as over 100%, where we trust this perturbation theory only up to 8%. Without four-phonon scattering, whose calculated rates are unsure once they are so high, the mean width would be 27.9%. The solution itself came to 0.19 W/(m K), as a mean over directions. That and the figures below may be far off, and count as no values. In our tests, crystals that were too anharmonic mostly came out at 0.4 to 0.9 times their measured conductivities, but CuI at 4 times. The force constants were fitted to the forces in 296 randomly displaced supercells, without the long-range forces of Born charges, for which the crystal's gap in r²SCAN+rVV10 is too narrow.", "By direction, the solution came to 0.17 W/(m K) along a, 0.20 along b and 0.18 along c, and its principal values are 0.13, 0.19 and 0.25. The lowest lies 38° from a.", "The heat capacity is 1.34 MJ/(m³ K). In displacements as large as classical thermal motion's, the cubic forces are 32% of the harmonic ones. The strongest bonds set that figure, which says little of a loosely held atom. Over all the modes, most of which carry little heat, the phonons' widths are on average 56.3% of their frequencies, and would be 27.9% without four-phonon scattering. Four-phonon collisions make 52% of the scattering of those that carry the heat.", "Half of the heat is carried by phonons below 54 cm⁻¹, and nine tenths below 106, in a spectrum that reaches 265 and whose widest gap runs from 175 to 223. Half is carried by free paths of over 0.14 nm, in modes that hold 9.7% of the heat capacity. Half is carried by phonons that are faster than 0.75 km/s, and half by those that live longer than 0.20 ps. These medians follow whichever modes still carry the heat, so more scattering can raise them.", "By frequency, in steps of 20 cm⁻¹ from zero, the shares of the heat are 11, 19, 25, 10, 20 and 10%, with 5% above 120. By branch, counted from the lowest at each wavevector, the first 6 carry 3, 9, 7, 6, 7 and 8%, and the other 18 together 58%.", "These are the 8 modes with the largest shares of the heat on this mesh of 1,331 wavevectors, each with its number of equivalent wavevectors, its frequency, speed and lifetime, and their joint share: branch 2 at q = (0, 1/11, −1/11), ×2, 8 cm⁻¹, 1.4 km/s, 2.1 ps, 1.0%; branch 2 at q = (0, 1/11, 0), ×2, 8 cm⁻¹, 1.5 km/s, 1.1 ps, 0.7%; branch 2 at q = (1/11, −1/11, 0), ×2, 7 cm⁻¹, 1.3 km/s, 1.3 ps, 0.6%; branch 1 at q = (1/11, 0, 0), ×2, 7 cm⁻¹, 1.3 km/s, 1.2 ps, 0.5%; branch 1 at q = (1/11, 0, −1/11), ×2, 4 cm⁻¹, 0.93 km/s, 1.6 ps, 0.4%; branch 1 at q = (1/11, −1/11, 0), ×2, 6 cm⁻¹, 1.5 km/s, 0.61 ps, 0.3%; branch 2 at q = (1/11, 0, 0), ×2, 9 cm⁻¹, 1.6 km/s, 0.51 ps, 0.3%; branch 2 at q = (0, 0, 1/11), ×2, 9 cm⁻¹, 1.6 km/s, 0.47 ps, 0.3%. The modes nearest Γ also stand for the longer waves that the mesh misses, so their shares, and those of the lowest frequencies, depend on the mesh. The four-phonon rates are sampled at random, so the lifetime and share of a mode that is scattered mostly that way can be far off.", "It would be 18% higher without four-phonon scattering, the same with one isotope of each element, and the same by relaxation times, which treat every collision as resisting the flow. Tunnelling between modes gives 90% of it, or 0.17 W/(m K), which is left out of the shares of the heat above. In grains of 100 nm, whose walls scatter every phonon, it is 0.19 W/(m K), or 100% as much. That includes 0.17 W/(m K) of tunnelling, which was calculated again with the walls' scattering added to the modes' widths. Of the heat in those grains, tunnelling aside, half is carried below 54 cm⁻¹ and nine tenths below 107, and the lowest three branches carry 20%. With tunnelling, the conductivity within such a grain is 0.17 W/(m K) along a, 0.20 along b and 0.18 along c. Tunnelling isn't calculated again for the mean values without four-phonon scattering and with one isotope of each element, but is held at 0.17 W/(m K).", "By the fitted force constants, the lowest optical mode at Γ is 16 cm⁻¹, with 68% of its kinetic energy on Ag (55% on Ag2 and 13% on Ag1), 19% on Te and 11% on Ba; and the lowest mode of the waves that double the cell, at q = (1/2, 0, 0), is 11 cm⁻¹, with 82% of its kinetic energy on Ag (68% on Ag2 and 14% on Ag1) and 13% on Te. Under 40 cm⁻¹ the fit can be off by tens of cm⁻¹, and can hide a weak instability. A mode can be low because its atoms are heavy, so these shares needn't show which atom is held most loosely.", "At 600 K its phonons are strongly damped. Heat then also shifts their frequencies, which is left out, and can change the value by a third or more.", "As calculated, the crystal has no gap, or one of under 0.1 eV. Heat that electrons carry, which is most of a good metal's, is left out, and so is their scattering of phonons. An element's sites are numbered in the order in which the structure lists them.", "A separate calculation of its harmonic spectrum, by frozen waves, found no imaginary mode at its own wavevectors."]}, "run_times": {"this_property": ["Drawing of randomly displaced supercells: 2 s on 4 vCPUs (AMD EPYC).", "r²SCAN+rVV10 single point, 300 runs: from 10 s (24 atoms, 24 k-points) to 1.7 min (40 atoms, 24 k-points) on 16 vCPUs, summing to 2.7 h.", "phono3py and FourPhonon, phonon Boltzmann transport with three-phonon scattering and randomly sampled four-phonon processes, after a fit of force constants to given forces (8 atoms, 1,331 three-phonon q-points): 10 min on 16 vCPUs (AMD EPYC).", "Together these used 46 vCPU-hours."]}}